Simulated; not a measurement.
{"formula": "Li2PdPb2", "space_group": "Fddd", "property": "plasma frequency and Fermi velocity", "method": {"name": "r²SCAN", "program": "The DFT code and BoltzTraP2 26.3.1", "known_error": "In our tests on 28 metals, its plasma frequencies missed the measured ones by 13% in the median and were mostly too high, most of all in the magnets Fe and FeSn, at 1.7 and 2.6 times the measured."}, "notes": ["BoltzTraP2 interpolated the bands from 1213 irreducible k-points. The sums over the Fermi surface are at 300 K, without spin–orbit coupling. The plasma frequency is Drude's, unscreened. All electrons are taken to have one mean free path λ, which isn't calculated. Correlations that make electrons heavier are left out."], "values": {"plasma_frequency_eV": 5.14, "rms_fermi_velocity_1e5_m_per_s": 7.71, "resistivity_times_mean_free_path_1e-16_ohm_m2": 14.8, "lowest_plasma_frequency_eV": 4.63, "highest_plasma_frequency_eV": 5.38, "resistivity_times_mean_free_path_along_best_axis_1e-16_ohm_m2": 13.5, "resistivity_times_mean_free_path_along_worst_axis_1e-16_ohm_m2": 18.2}, "structure": {"origin_choice": 2, "cell": {"a": 6.571, "b": 6.595, "c": 19.868}, "sites": [["Li", "16g", 0.125, 0.125, 0.2966], ["Pd", "8a", 0.125, 0.125, 0.125], ["Pb", "16g", 0.125, 0.125, 0.4457]], "relaxed_in": "r²SCAN", "starting_structure": "a calculated one from the Alexandria database"}, "ground_state": {"method": "r²SCAN", "program": "dft", "energy_above_hull_meV_per_atom": 5, "magnetic_order": "none"}, "notes_on_the_results": {"notes": ["The plasma frequency is 5.38 eV along b, 5.38 along a and 4.63 along c, with a root mean square of 5.14. On their own k-mesh, these sums have 0.37 states per eV and atom at the Fermi level.", "The resistivity times λ is 13.5 × 10⁻¹⁶ Ω m² along b, 13.6 along a and 18.2 along c, with a harmonic mean of 14.8.", "The remaining notes are on the crystal's structure and ground state.", "The crystal's structure is within 0.1 Å of space group I4_1/amd."]}, "run_times": {"this_property": ["r²SCAN single point with band energies, 7 runs (10 atoms, 200 k-points): from 9 s (bands at 320 k-points) to 24 s (bands at 1,213 k-points) on 16 vCPUs, summing to 1.9 min.", "BoltzTraP2, band interpolation and Boltzmann transport, 4 runs (10 atoms): from 9 s (6 bands, 77 irreducible k-points) to 20 s (6 bands, 1,213 irreducible k-points) on 4 vCPUs (AMD EPYC), summing to 51 s.", "Together these used 33 vCPU-minutes."]}}